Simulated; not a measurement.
{"formula": "Ba3SiS5", "space_group": "I4/mcm", "property": "electronic permittivity and Born charges", "method": {"name": "HSE06 perturbation theory, with the ions held, on the structure from r²SCAN+rVV10", "program": "dft", "known_error": "In our tests of HSE06 on 19 crystals without moments, the electronic permittivity was typically 2% from the measured one, and at worst 35% too low."}, "notes": ["The indices and the reflectance, at normal incidence, hold well below the gap and above the vibrations, and the polarisability is by Clausius and Mossotti's relation. A single permittivity is a mean over directions, and the single index and the reflectance follow from the mean electronic permittivity. The principal indices are listed lowest first, and the birefringence is their spread.", "Tensors have x along a and y in the plane of a and b, and a Born tensor is that of the atom at its site's listed position, with a row for each direction of the field. An element's sites are numbered in the structure's order.", "The structure's stability wasn't tested in HSE06.", "The remaining notes are on the crystal's structure and ground state.", "The gap in r²SCAN+rVV10 is typically 20 to 30% too narrow, by our tests."], "caution": "Some of these results are doubtful; see the notes after them.", "values": {"electronic_permittivity": 4.73, "refractive_index": 2.17, "principal_refractive_indices": [2.169, 2.169, 2.186], "birefringence": 0.017, "reflectance_below_the_gap": 0.137, "electronic_polarisability_Å3_per_formula_unit": 31.6, "electronic_permittivity_tensor": [[4.7, 0, 0], [0, 4.7, 0], [0, 0, 4.78]], "born_charges_e": [{"site": "Ba1", "mean": 2.81, "tensor": [[2.78, 0, 0], [0, 2.78, 0], [0, 0, 2.86]]}, {"site": "Ba2", "mean": 2.72, "tensor": [[2.78, 0.06, 0], [0.06, 2.78, 0], [0, 0, 2.59]]}, {"site": "Si", "mean": 2.85, "tensor": [[2.53, 0, 0], [0, 2.53, 0], [0, 0, 3.48]]}, {"site": "S1", "mean": -2.66, "tensor": [[-2.72, 0.27, 0], [-0.27, -2.72, 0], [0, 0, -2.54]]}, {"site": "S2", "mean": -2.11, "tensor": [[-2.04, -0.37, -0.41], [-0.37, -2.04, -0.41], [-0.47, -0.47, -2.25]]}]}, "structure": {"cell": {"a": 8.428, "c": 13.456}, "sites": [["Ba", "4a", 0, 0, 0.25], ["Ba", "8h", 0.1654, 0.6654, 0], ["Si", "4b", 0, 0.5, 0.25], ["S", "4c", 0, 0, 0], ["S", "16l", 0.1409, 0.6409, 0.3453]], "relaxed_in": "r²SCAN+rVV10", "starting_structure": "a calculated one from the Alexandria database"}, "ground_state": {"method": "r²SCAN+rVV10", "program": "dft", "energy_above_hull_meV_per_atom": 21, "magnetic_order": "none"}, "notes_on_the_results": {"notes": ["Those differ slightly, which adds to the error of any difference between the runs, and can by itself fail a check.", "The field's k-mesh was a little too coarse. So HSE06's response is corrected by two thirds of the change that r²SCAN shows from that mesh to a converged one, since HSE06's electronic permittivity changed by about that share in our tests. Uncorrected, the mean electronic permittivity is 4.69.", "The remaining notes are on the crystal's structure and ground state.", "The crystal lies 21 meV per atom above another structure of this formula, a measured one (COD 2107161) in space group Pnma."]}, "run_times": {"this_property": ["HSE06 single point (18 atoms, 16 k-points): 18 s on 16 vCPUs (Intel Xeon).", "HSE06 DFPT permittivity and Born charges with their ground state (18 atoms, 16 k-points): 8.5 min on 32 vCPUs (Intel Xeon).", "r²SCAN DFPT permittivity and Born charges with their ground state (18 atoms, 16 k-points): 49 s on 16 vCPUs (Intel Xeon).", "r²SCAN DFPT permittivity and Born charges with their ground state (18 atoms, 32 k-points, further k-points of its own for the field's response): 21 s on 16 vCPUs (AMD EPYC).", "Together these used 4.9 vCPU-hours."]}}